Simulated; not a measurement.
{"formula": "RbNaNpCl5", "space_group": "C2/c", "property": "magnetic ground state among collinear orders", "method": {"name": "r²SCAN+rVV10", "program": "dft", "known_error": "On compounds of Ce, Yb and the actinides in our tests, it told rightly whether a magnet has a net moment or is an antiferromagnet in 29 of 41, and gave moments to 30 of 43 that have no magnetic order."}, "notes": ["The moments are spins alone, and a site's is that within a sphere whose radius is about 0.4 of its atom's shortest bond.", "The values with spin–orbit coupling rest on a further run, with no atom moved and the spins started along c. All the others leave it out. A small change in an actinide's spin doesn't show that the coupling matters little.", "A partly filled 5f shell has several states in r²SCAN, and a calculation can end in one that is up to 0.1 eV per atom above the lowest, with another gap and another ranking of the magnetic orders.", "The moments on neptunium are the spins alone, without the orbital moment, which opposes the spin and is usually as large or larger. The real moments on neptunium, and their order, may be quite different, or they may vanish.", "r²SCAN puts the filled 5f levels of neptunium too high and the empty ones too low, so the real gap may be much wider than r²SCAN's, as it was by 1.5 to 2 eV in our tests of three dioxides.", "With spin–orbit coupling a gap in r²SCAN+rVV10 is usually too narrow, so it needn't be nearer the real one than the gap without."], "caution": "Some of these results are doubtful; see the notes after them.", "structure": {"cell": {"a": 8.705, "b": 12.719, "c": 9.866, "beta": 108.35}, "sites": [["Rb", "4e", 0, 0.3557, 0.25], ["Na", "4e", 0, 0.6757, 0.25], ["Np", "4a", 0, 0, 0], ["Cl", "4e", 0, 0.0965, 0.25], ["Cl", "8f", 0.1199, 0.191, 0.6077], ["Cl", "8f", 0.1855, 0.4423, 0.9633]], "relaxed_in": "r²SCAN+rVV10", "starting_structure": "a calculated one from the Alexandria database"}, "values": {"magnetic_order": "ferromagnetic", "kind_of_order_is_decided_in_this_method": false, "net_moment_μB_per_formula_unit": 4.0, "magnetisation_T": 0.18, "site_moments_μB": {"Np": 3.68}, "with_spin_orbit": {"sizes_of_spin_moments_μB": {"Np": 3.55}, "net_spin_moment_μB_per_formula_unit": 3.88}, "without_it_on_the_same_k_points": {"sizes_of_spin_moments_μB": {"Np": 3.68}, "net_spin_moment_μB_per_formula_unit": 4.0}, "list_of_orders": [{"order": "spins opposed in none of the Np–Np pairs at 4.93 Å and half at 7.71 Å", "energy_meV_per_magnetic_atom": -0.4}, {"order": "spins opposed in none of the Np–Np pairs at 4.93 Å and all at 7.71 Å", "energy_meV_per_magnetic_atom": -0.2}, {"order": "parallel spins", "energy_meV_per_magnetic_atom": 0}, {"order": "spins opposed in half of the Np–Np pairs at 4.93 Å and none at 7.71 Å", "energy_meV_per_magnetic_atom": 0.5}, {"order": "spins opposed in all of the Np–Np pairs at 4.93 Å and all at 7.71 Å", "energy_meV_per_magnetic_atom": 0.9}]}, "ground_state": {"method": "r²SCAN+rVV10", "program": "dft", "energy_above_hull_meV_per_atom": 100}, "notes_on_the_results": {"notes": ["By their coarse meshes of k-points, the list's energies can be several meV off.", "The magnetic order is undecided, since the lowest states are too close to rank with confidence. One of them has opposed spins and no net moment, and the values are for another.", "This is the lowest state found from 11 collinear starts. The list's distances and energies, per Np, are from rougher runs with fewer k-points, on the structure relaxed from parallel spins. With the full k-points, and relaxed only where that promised a gain, the best other state lies within 0.1 meV per Np of it. In the rougher runs, an opposed order at +0.9 meV per Np has a gap in r²SCAN+rVV10 that is 0.09 eV wider than parallel spins'. The list leaves out further states, from +0.6 up."]}}